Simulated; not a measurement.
{"formula": "Au2RhIn", "space_group": "P4/mmm", "property": "orbital make-up of the electronic states", "method": {"name": "r²SCAN, with Löwdin's projections of the states", "program": "our DFT code", "known_error": "In our tests on 61 crystals, our DFT code and VASP agreed within 0.05 eV on a centre and 1 point on a share nine times in ten, but another choice of orbitals often changes a share by 10 to 60% of itself, and typically moves a centre by 0.1 eV, or by 0.3 for an early metal's d and 0.7 for a metal's p."}, "notes": ["Our DFT code projects the states on free atoms' orbitals, made orthogonal by Löwdin's method, and our own script averages over energy, so counts and shares are approximate.", "A shell's centre is the mean energy of the middle 80% of its filled states, over all its element's atoms, and its marks are the means around their 10% and 90% points. Its count includes its share of the bonds, so a formally empty shell has one too.", "Energies are from the Fermi level, and states are counted down to −12 eV, or −17 for In 5s and In 5p. A shell may have gaps between its marks, so its centre is a mean and needn't be a level. Weight in a distant band can pull a mark far out, and the centre too.", "Densities of states are of both spins, and are converged to about 5%, except beside narrow peaks and in dips. Those at the Fermi level are averaged over about 0.1 eV, so beside a steep edge they take in its tail.", "The rest of the states lies in shells that aren't named, such as most elements' outer s, or in no orbital, as between the atoms. Most metals' empty p shells aren't projected on, so their neighbours' counts and shares take in part of that weight.", "These states are calculated without spin–orbit coupling, which would split Au 5d and In 5p."], "values": {"filled_shells": {"Au 5d": {"electrons_per_atom": 9.7, "centre_eV": -4.7, "lower_mark_eV": -6.3, "upper_mark_eV": -2.5}, "Rh 4d": {"electrons_per_atom": 8.6, "centre_eV": -1.79, "lower_mark_eV": -4.6, "upper_mark_eV": -0.7}, "In 5s": {"electrons_per_atom": 1.2, "centre_eV": -6.23, "lower_mark_eV": -8.9, "upper_mark_eV": -1.5}, "In 5p": {"electrons_per_atom": 2.1, "centre_eV": -4.36, "lower_mark_eV": -7.4, "upper_mark_eV": -1.2}}, "states_at_the_fermi_level_per_eV_per_atom": 0.23, "mean_states_per_eV_per_atom_in_ranges_from_the_fermi_level": {"−1.5 to 0 eV": 0.89, "−0.3 to 0 eV": 0.34, "0 to 0.3 eV": 0.19, "0 to 1.5 eV": 0.33}, "shares_at_the_fermi_level_percent": {"Rh 4d": 44, "In 5p": 19, "Au 5d": 10, "In 5s": 9, "the rest": 18}, "states_at_the_fermi_level_per_eV_per_atom_of_its_element": {"Au 5d": 0.045, "Rh 4d": 0.4, "In 5s": 0.08, "In 5p": 0.17}}, "structure": {"cell": {"a": 3.987, "c": 4.281}, "sites": [["Au", "2e", 0, 0.5, 0.5], ["Rh", "1a", 0, 0, 0], ["In", "1c", 0.5, 0.5, 0]], "relaxed_in": "r²SCAN", "starting_structure": "a calculated one from the Alexandria database"}, "ground_state": {"method": "r²SCAN", "program": "our DFT code", "energy_above_hull_meV_per_atom": 17, "magnetic_order": "none"}, "notes_on_the_results": {"notes": ["Within 1.5 eV of the Fermi level the density of states, per eV and atom and averaged over about 0.1 eV, is highest (1.50) at −1.15 eV. It stays above half of that from −2.28 to −0.58 eV, which reaches beyond those 1.5 eV. Within 1.5 eV of the Fermi level it is lowest (0.16) at +0.40 eV."]}, "run_times": {"this_property": ["Our DFT code, r²SCAN single point with density of states (4 atoms, 648 k-points, 4,335-point k-mesh for the density of states): 21 s on 4 vCPUs (AMD EPYC)."]}}